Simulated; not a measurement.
{"formula": "Sc2MgAl9", "space_group": "P4/mmm", "property": "optical response and colour of a metal", "method": {"name": "r²SCAN", "program": "dft", "known_error": "In our tests on 21 metals, its reflectance near 633 nm missed the measured one by 4 percentage points in the median, but by 19 to 28 in copper, TiN and AuAl₂, and in an earlier test by 38 in VN."}, "notes": ["The spectrum is that of independent particles, without local fields or spin–orbit coupling. The free electrons' damping isn't calculated, but taken as 0.1 eV. The transitions between bands are smeared by 0.1 eV, and their lifetimes, which would smooth peaks and dips, are left out.", "A reflectance is a flat surface's at normal incidence, and the colour is that of its mirror reflection in daylight. They and ε are means over polarisations. The film is free-standing and has that mean ε, and the sunlight is AM1.5G. The sphere is far smaller than the wavelength, and a value for a range is a mean over photon energy.", "The lowest plasmon is taken as the first energy at which ε₁ rises through zero with an ε₂ under 2, or under 5 if that zero is sharp. The strongest peak of energy loss can lie far higher. Over 8 eV ε₁ often grazes zero, so the plasmon can be many eV wide, and another zero could have counted. Its energy hasn't been tested against measurement."], "values": {"unscreened_plasma_energy_of_free_electrons_eV": 5.61, "least_unscreened_plasma_energy_over_polarisations_eV": 5.24, "polarisation_of_plasmon_and_onset": "none, as they are those of the mean ε", "lowest_plasmon_eV": 15.32, "interband_onset_eV": null, "reflectance_percent": {"450 nm": 68, "550 nm": 71, "633 nm": 68, "650 nm": 67}, "permittivity_at_633_nm": {"ε1": -4.2, "ε2": 48}, "interband_ε2": {"0.5 eV": 41, "0.75 eV": 41, "1 eV": 38, "1.25 eV": 36, "1.5 eV": 35, "2 eV": 46, "3 eV": 19, "5 eV": 6.0}, "plasmonic_quality_−ε1/ε2_at_633_nm": 0.09, "colour_CIELAB": {"L*": 87, "a*": -2, "b*": 1, "C*": 2}, "sunlight_absorbed_by_an_opaque_piece_percent": 33, "daylight_through_a_10_nm_film_percent": 10, "width_of_hyperbolic_range_eV": 0.0, "absorption_of_a_small_sphere_in_water_um2_per_um3": {"400 to 700 nm": 8.3, "700 to 1350 nm": 3.6}, "mean_interband_ε2_from_800_to_2500_nm": 38}, "structure": {"cell": {"a": 4.087, "c": 12.308}, "sites": [["Sc", "2g", 0, 0, 0.3346], ["Mg", "1a", 0, 0, 0], ["Al", "1c", 0.5, 0.5, 0], ["Al", "2e", 0, 0.5, 0.5], ["Al", "2h", 0.5, 0.5, 0.3335], ["Al", "4i", 0, 0.5, 0.166]], "relaxed_in": "r²SCAN", "starting_structure": "a calculated one from the Alexandria database"}, "ground_state": {"method": "r²SCAN", "program": "dft", "energy_above_hull_meV_per_atom": 22, "magnetic_order": "none"}, "notes_on_the_results": {"notes": ["The free electrons' plasma energy is 5.61 eV (5.8 across c and 5.2 along c). The mean ε₁ first rises through zero at 1.31 eV, but with an ε₂ of 36 that is too damped to count as a plasmon. The lowest zero that is sharp, or has little loss, is the plasmon at 15.32 eV.", "Up to 8 eV, the mean ε₂ of the transitions between bands has a local peak of 48 at 1.9 eV. It is already over 1 at 0.3 eV, the lowest energy that is looked at, so no onset is given. A clear window, in which it stays under 1 just above the plasmon, is looked for only where the plasmon lies under 5 eV.", "At 633 nm, depending on the polarisation, it reflects 66% across c and 71% along c, a contrast of 5 points.", "The absorption of a small sphere of it in water has no strong, clear peak between 0.5 and 5 eV, but rises to 53 μm² per μm³ by 5 eV. The sphere's plasmon needs ε₁ near −3.5 and a small ε₂.", "From 1.22 eV to 1.42 eV, ε₁ is negative for one polarisation and positive for another. But to count as hyperbolic it has to be larger in size than ε₂ in both, and no such range is 0.05 eV wide. Within that stretch it comes nearest at 1.28 eV, where ε is −3.3 + 39i across c and 4.0 + 31i along c."]}, "run_times": {"this_property": ["r²SCAN single point with independent-particle optics (12 atoms, 288 k-points, 105 bands, k·p interpolation between the k-points): 79 s on 4 vCPUs (AMD EPYC)."]}}